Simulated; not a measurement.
{"formula": "Yb3TaO6", "space_group": "C2/m", "property": "band gap", "method": {"name": "HSE06, without phonons or spin–orbit coupling", "program": "dft", "known_error": "We have no test on such magnets, and in our tests on 44 magnetic insulators of 3d metals HSE06 missed the measured gap by 0.7 eV on average."}, "notes": ["HSE06 with spin–orbit coupling isn't set up here for magnets.", "Spin–orbit coupling, which is left out, splits a partly filled f shell, and may change this gap markedly.", "Coordinates of k are in the reciprocal axes of the conventional cell.", "The remaining notes are on the crystal's structure and ground state.", "r²SCAN binds trivalent Yb too weakly, by about 0.6 eV for each Yb atom beyond its usual error, and divalent YbCl₂ by 0.4, in our tests against measurement. It also puts Yb's filled 4f levels too high, which narrows the gap of a compound of divalent Yb or closes it.", "r²SCAN can give a metal moments that are too large, or that the real one lacks, and can choose the wrong order."], "caution": "The crystal's structure or ground state is in some doubt; see the notes after the results.", "values": {"band_gap_eV": 0.96, "gap_type": "direct", "valence_top_at": "zone-boundary point k = (0.5, 0.5, 0)", "conduction_bottom_at": "zone-boundary point k = (0.5, 0.5, 0)", "least_direct_gap_eV": 0.96, "band_gap_with_spin_orbit_eV": null, "sizes_of_the_largest_moments_within_atomic_spheres_μB": {"Yb": 0.97}}, "structure": {"cell": {"a": 9.788, "b": 5.748, "c": 5.664, "beta": 123.73}, "sites": [["Yb", "2a", 0, 0, 0], ["Yb", "4i", 0.2479, 0, 0.7137], ["Ta", "2d", 0, 0.5, 0.5], ["O", "4i", 0.2736, 0, 0.1413], ["O", "8j", 0.0755, 0.2598, 0.3435]], "relaxed_in": "r²SCAN", "starting_structure": "a calculated one from the Alexandria database"}, "ground_state": {"method": "r²SCAN", "program": "dft", "energy_above_hull_meV_per_atom": 78, "band_gap_eV": 0.0, "band_gap_with_spin_orbit_eV": 0.0, "magnetic_order": "ferromagnetic", "kind_of_order_is_decided_in_this_method": false}, "notes_on_the_results": {"notes": ["Both edges belong to the minority spin.", "The structure was relaxed as a metal's, since r²SCAN leaves it no gap.", "The remaining notes are on the crystal's structure and ground state.", "The crystal lies 78 meV per atom above another structure of this formula, one built by analogy with a form of Ca₃WO₆, in space group R-3.", "The magnetic order is undecided, since the lowest states are too close to rank with confidence.", "With an open 4f shell on Yb, the crystal may really have a gap: in our tests r²SCAN left none in NaYbS₂, to which HSE06 gave 2.2 eV.", "Spin–orbit coupling takes the ground state's density of states at the Fermi level from 1.23 to 1.62 per eV per atom. So large a change may come from a sharp peak, and is then unreliable."]}, "run_times": {"this_property": ["HSE06 single point with band energies, 2 runs (10 atoms, 5×5×5 k-mesh, spin-polarised): 4.3 min (bands at 7 k-points) and 8.0 min (bands at 12 k-points) on 16 vCPUs.", "PBEsol+U single point (10 atoms, 3×3×3 k-mesh, spin-polarised): 24 s on 4 vCPUs (Intel Xeon).", "HSE06 single point (10 atoms, 5×5×5 k-mesh, spin-polarised): 2.2 min on 16 vCPUs (AMD EPYC).", "Together these used 3.9 vCPU-hours."]}}